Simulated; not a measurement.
{"formula": "AgHg2AlS4", "space_group": "I-42m", "property": "point defect", "of": {"defect": "Al on Hg's site"}, "method": {"name": "HSE06 supercell at one k-point, with the atoms held where r²SCAN left them after a search in PBEsol, and corrected for its size", "program": "VASP 6.6.1, with our DFT code for the band gap and the permittivities, and pydefect 0.10.1 for the correction", "known_error": "This sort of defect wasn't checked systematically, but donors' levels deeper than 0.1 eV were 0.3 eV from measured ones on average, and anion vacancies' 0.5 eV."}, "notes": ["Charges from +1 to −1 were calculated, in a supercell of 48 atoms whose images lie 10.8 Å apart. There, at one mean-value k-point, away from Γ, VASP relaxed nine defect structures with PBEsol, and then, with r²SCAN, the best at each charge that the defect held. A relaxation stops, often at its first step in the second functional, once it is predicted to gain under 4 meV more in the first or 8 meV in the second, and that gain is counted. One that runs out of steps may have up to 50 meV left. The size correction (after Kumagai and Oba) uses a static permittivity of 12.3 to 17.8 by axis.", "Only the nearest neighbours are listed, so longer bonds may be left out.", "A shallow level's depth isn't the hybrid's own, since the model takes its mass and permittivity from the study in r²SCAN.", "The remaining notes are on the crystal's structure and ground state.", "r²SCAN puts Cu's and Ag's filled d levels too high, so such a compound's gap is typically 0.6 to 1.1 eV too narrow, and can close."], "caution": "Some of these results are doubtful; see the notes after them.", "values": {"host_band_gap_eV": 1.57, "stable_charges": [1, 0], "transition_levels": [{"charges": "+1/0", "above_valence_band_eV": 1.57, "below_conduction_band_eV": 0.0, "kind": "shallow donor"}]}, "structure": {"cell": {"a": 5.837, "c": 11.056}, "sites": [["Ag", "2a", 0, 0, 0], ["Hg", "4d", 0, 0.5, 0.25], ["Al", "2b", 0, 0, 0.5], ["S", "8i", 0.2283, 0.2283, 0.3865]], "relaxed_in": "r²SCAN", "starting_structure": "a calculated one, made by putting other elements into a structure from the Materials Project or the Crystallography Open Database and relaxing it with the learned potential PET-OMat"}, "ground_state": {"method": "r²SCAN", "program": "our DFT code", "energy_above_hull_meV_per_atom": 22, "magnetic_order": "none"}, "notes_on_the_results": {"notes": ["VASP then ran HSE06 on two of the defect's structures and on the perfect cell, with the atoms held. Those are the states that were stable in r²SCAN or might become so, and the hybrid hasn't tested any other charge. The valence-band top is the perfect cell's highest level, moved by r²SCAN's step from its k-point to the true top, and the gap of 1.6 eV is HSE06's by our DFT code. These values leave out spin–orbit coupling, which narrows the ground state's gap by 0.03 eV.", "As the Fermi level rises through the gap, the defect's charge goes from +1 to 0. (+1/0) is shallow: no deeper state of its electron was found, and a hydrogen-like model with a calculated band mass of 0.16 free-electron masses binds it by under 0.01 eV. No negative state was found to be stable in the gap.", "Counting from the valence-band top, the study from r²SCAN's energies, in the same gap, has (+1/0) shallow, under 0.01 eV from the conduction-band bottom by a hydrogen-like model.", "At a charge of +1, it has 4 S at 2.29 Å, where Hg had 4 S at 2.56 Å.", "In HSE06 some of the charge is in a band at a charge of 0, so that state is left out.", "At a charge of −1 the extra electrons spread widely from each of the search's usual starting structures that settled in PBEsol, whose conduction band lies too low. So three distorted starting structures were relaxed again at a k-point where that band lies 0.63 eV higher. The lowest structure that kept those electrons localised was relaxed in r²SCAN at the usual k-point, and kept them there too.", "These further numbers aren't settled. A state at a charge of 0 isn't counted, since some of the charge is in a band. If it is counted, then by HSE06's own states, at +1 and 0, (+1/0) lies 0.72 eV inside the conduction band. The energy of so spread an electron depends on the cell. At its one k-point, the perfect crystal's lowest empty level lies 0.98 eV above the conduction-band bottom, and the electron gains up to 0.12 eV by exchange with itself."]}, "run_times": {"this_property": ["Our DFT code, HSE06 single point with band energies (8 atoms, 75 k-points, bands at 2 k-points): 39 s on 16 vCPUs (AMD EPYC).", "Our DFT code, r²SCAN single point with band energies (8 atoms, 5×5×5 k-mesh, bands at 4 k-points): 10 s on 4 vCPUs (AMD EPYC).", "Our DFT code, r²SCAN DFPT Γ-point phonons, permittivity and Born charges with their ground state (8 atoms, 147 k-points, 8×8×8 k-mesh for the density and further k-points of its own for the field's response): 38 s on 16 vCPUs (AMD EPYC).", "Our DFT code, r²SCAN DFPT Γ-point phonons with their ground state (8 atoms, 432 k-points): 45 s on 16 vCPUs (AMD EPYC).", "pydefect, finite-size charge corrections, 10 runs: 2 to 4 s each on 4 vCPUs (Intel Xeon), summing to 24 s.", "Its runs, timed or not, include those on the perfect crystal, and the semilocal search for the defect's structures."]}}